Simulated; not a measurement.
{"film": "Rh", "face": "Rh(211)", "precursor": "Rh(EtCp)(cod)", "co_reactants": ["O3", "H2"], "abbreviations": {"EtCpH": "1-ethylcyclopentadiene, C7H10", "EtCp": "ethylcyclopentadienyl, C7H9", "cod": "1,5-cyclooctadiene, C8H12"}, "about": "A calculated cycle of thermal atomic layer deposition (ALD), in growth on one face of the film itself, so it says nothing of nucleation on another material. Its values are calculated, and use a measurement only where they say so. The precursor and the process may never have been tried, and volatility wasn't calculated. * marks an adsorbed species, (g) a gas and (s) a solid. Formulas show which atoms are joined, and no multiple bonds.", "caveat": "In rev-vdW-DF2's tests of this slab with Cl, CO and an adatom, a finer k-mesh than the energies' moved an energy of adsorption by up to 0.02 eV (1.3%), a wider cell (where the site was the same) by 0.006 eV (0.4%), and more held layers by 0.03 eV (1.7%), where the percentages are of those energies' mean size. The clean slab has no moment in rev-vdW-DF2, but r²SCAN+rVV10 has a magnetic state that is 2 meV an atom lower, which isn't used.", "series": ["Thermal ALD on Rh(211) with O3 and then H2, in which the metal's precursor changes", "Thermal ALD on Rh(211) from Rh(EtCp)(cod), in which the co-reactant changes", "Thermal ALD from Rh(EtCp)(cod) and O3 and then H2, in which the film or its face changes"], "conditions": "Rh(EtCp)(cod) at 10 Pa for 2 s, then O3 at 100 Pa for 10 s, then H2 at 100 Pa for 10 s, each followed by 5 s in vacuum.", "method": {"slab": "The slab was cut from the crystal at rev-vdW-DF2's lattice (a = 3.811 Å), and is 8.4 Å thick, with its lowest 50% of atoms held. It has (111) terraces three atoms wide, between (100) steps.", "dft": "Plane-wave PAW DFT in our DFT code. Each adsorbed fragment and each step was calculated alone on a slab about 11 to 14 Å wide. Learned potentials proposed poses and paths, and rev-vdW-DF2 gave the structures and the adsorbates' harmonic vibrations. r²SCAN+rVV10, optB88-vdW and RPBE are single points on those. optB88-vdW is close kin to rev-vdW-DF2, so their agreement shows little. RPBE has no dispersion, and can leave a molecule unbound on those structures, which acts as a false barrier to its landing, so its kinetics means little for bulky precursors.", "network": "The steps were listed by rule: the loss of each ligand, the scissions of small fragments, chosen transfers of H and of ligands, and the ways to volatile products. A step outside that list may be faster. A metal complex or silane that any of our cycles doses is taken only in the pose in which it lands, even where a step makes it on the face. Some have a form that is lower by 0.2 to about 2 eV, so such a step can be far too slow. A larger ligand breaks down only by the one or two routes that a rough search with the learned potential PET-MAD found easiest, and takes H in one order. That choice matters: for one Ru precursor, adding other cycles' carbon fragments cut the growth 7 to 600 times, and the precursor's own deposition thousands of times.", "rates": "Harmonic transition-state theory, on the adsorbates' own modes less a saddle's lowest, with those under 50 cm⁻¹ raised to that, and ideal gases with their full entropy. There's no tunnelling, and equivalent paths count once. Diffusion and a molecule's landing in its adsorbed state are assumed to have no barrier. An atom joins or leaves a solid, with no barrier, as a bare adatom. On a flat face a lone one usually lies well above the solid, so the last ligand may leave more easily at a real step or island. A metal atom can also do so with one of the face's O, as at a kink, and in a further run with one halogen. Either can give etching, which may or may not be real. Where DFT's layers of a compound film's own elements, or of Al or Zn, gather into islands, atoms also pass straight between those and the solids, which can speed etching as well as growth, though a step's values are a lone adatom's. Other atoms first have to leave theirs.", "simulation": "Our own mean-field rate equations, with 15 sites a nm² and nothing fitted to measurements, ran from the clean face for up to 100 cycles. Residues can go on building up for thousands, so even a growth that isn't marked as still changing may later fall, or stop. By-products never return, one with a metal, Si or B but no C or H leaves no faster than its vapour pressure in that functional allows (where it isn't also a reactant, and the calculated solids and 100 Pa of O2 can make it up; RPBE's is often many powers of ten above the others', and can give false etching), and the face keeps its structure. In a cycle, residues stay on top and block the face, and a solid that their chemical potentials favour is only noted. The precursor was also run by itself, on the steps that all its cycles on this face share, and once more with its metal's carbides, nitrides, oxides and phosphides free to grow and one atomic layer of the film within reach. Any carbon of its own can also become graphite, with no barrier, in a third such run, and in no other. In those three its own O, and its N except on a nitride, are crowded as its other fragments are. No other solid has a surface of its own, so the model can miss the growth of an oxide that ends a real window. The cycles ended sooner only where they repeated exactly, or were very slow to integrate. Any others are marked as still changing if their deposit varied by over 5% plus 0.005 atoms a nm² in the last 30, unless they swing. A swing's mean can depend on the time steps. Bare foreign adatoms that are under 1e-20 a site name no solid, unless the face also holds islands of them, or bare carbon chains.", "crowding": "A fragment's binding weakens as in DFT's layers of it, or of one with the same two or more atoms other than H, and steeply beyond the densest, which a small cell can make too sharp for a large ligand. Any other, and NH3, is raised by the layer's spreading pressure times its van der Waals footprint, and if it's volatile by at most its binding. Any attraction in DFT's layers is left out, unless single atoms gather into islands. A gas with a calculated vapour pressure counts as volatile above 1e-4 Pa, a sharp switch that can itself start or stop the growth. Only this cycle's own layers lend their curves, so another cycle on this face may crowd the same fragment differently. A molecule that may lie on top of the layer takes almost no room, so one that evaporates slowly can pile up past a layer. A metal complex's saddle is raised as its reactants are, and any other by the mean of its two sides. There are no hydrogen bonds between unlike species, so NH3 and H2O are hindered too much. In 5678 of our rev-vdW-DF2 calculations of a fragment or a saddle in a layer of another, made after this rule was chosen, the mean rise was 0.52 eV, and 0.80 eV by this rule, whose mean error was 0.50 eV (77% of the rises' mean size). 40% of those layers were of O, CO, Cl or F, and 75% on pure metals. A full layer can jam, since a step's products need their whole size in it, which can give a false lack of growth. Growth can be very sensitive to those sizes: making one residue 7% smaller cut one cycle's a hundredfold, and giving fragments that differ only in H their own sizes, in place of one, moved some onsets by over 200 K, in several functionals alike. The model also assumes that H crowds only H, that bare metal atoms crowd only each other, that a co-reactant's own O, N, halogen, Si, B, Al or Zn species crowd only each other (but for O beside a halide or oxide precursor), and that all the rest crowd each other. In DFT's layers those groups do crowd each other. The assumption stands in for a real layer's defects and for reactions on top of it, so the groups' amounts can add up to more than a real face holds. One further run has a single group. Where a layer was calculated in two cells, and its lone fragment binds more strongly in the wider one than in the narrower, that gain is left out, as is any smaller repulsion."}, "checks_against_measurements": ["This model missed our pass mark against published processes (70% of each outcome right, and temperatures within 50 K, better than guessing their median and 75% in order). So did an earlier version, whose cases guided its changes. It ran at its own doses, on flat faces, and is fitted to no case, but wasn't built blind to any. Growth counted, self-limited or not, at any temperature that the paper tried, unless one foreign solid stayed favoured. The figures are rev-vdW-DF2's. Its new cases are too few for a pass. Of 6 processes that grew the metal, it grew it in 3, but all of those are just old cases with one more dose. In 6 that grew an oxide or a nitride, it grew no metal, but nothing else either. For 7 precursors, its temperatures of decomposition were a mean 219 K from the published ones (42% of the absolute temperature; +162 K with its sign), or 120 K (23%; +40 K) if their carbon can become graphite, against 85 K for guessing their median. Many of the published ones are only upper bounds, and one is disputed. On the old cases, which are no test of the changes, it grew the metal in 19 of the 24 that did (RPBE in 4, and rev-vdW-DF2 in 2 if every adsorbate crowds every other), and wrongly in 3 of the 11 that didn't. It was off by 78 K (16%; +58 K) in 18 lowest reported temperatures of growth, against 47 K for guessing, and by 267 K (50%; +255 K) in 8 of decomposition, or 126 K (24%; +37 K) with graphite, against 86 K. Temperatures outside 50 to 650 °C count as those ends, and without graphite 9 of the 15 precursors didn't decompose below 650 °C. Most of the processes that grew the metal burn the ligands of Ru, Rh or Ir, and none confirms the model's growth from a chloride, or of a silicide or an aluminide.", "Against the tabulated enthalpies of 26 whole reactions of 12 precursors (halides, carbonyls and RuO₄), for each molecule of precursor, the mean absolute error was 1.57 eV (47% of the mean size) in rev-vdW-DF2, 1.59 (47%) in r²SCAN+rVV10, 1.94 (57%) in optB88-vdW and 1.76 (52%) in RPBE. Every one was too far uphill in every method, so the methods' spread doesn't show this error. VASP repeated three of them in all but RPBE, and was a further 0.05 to 0.36 eV uphill (2% to 13% of the error). In rev-vdW-DF2, 93 differences between them of over 0.3 eV (5.1 on average) were 15% off, and 95% had the right sign. So rev-vdW-DF2 missed our pass mark (0.5 eV and 15%). For 3 that burn two precursors' ligands, the mean absolute error was 5.53 eV (8.9% of the mean size) in rev-vdW-DF2, 4.46 (7.1%) in r²SCAN+rVV10, 5.67 (9.1%) in optB88-vdW and 4.88 (7.8%) in RPBE. So rev-vdW-DF2 missed our pass mark (the same).", "Against 15 barriers of small molecules on Ru, Rh, Ir and NiAl, derived from measurements (three are those of functionals that match molecular beams, one of them RPBE), the mean absolute error was 0.41 eV (46% of the mean size) in rev-vdW-DF2, 0.50 (55%) in r²SCAN+rVV10, 0.35 (39%) in optB88-vdW and 0.16 (18%) in RPBE. On average rev-vdW-DF2 put the 7 from the gas 0.56 eV (77%) too low, the 5 splittings on the surface 0.29 eV (31%) too low and the 3 recombinations 0.28 eV (22%) too high. In rev-vdW-DF2, 29 differences between them of over 0.2 eV (0.87 on average) were 58% off, and 86% had the right sign. So rev-vdW-DF2 missed our pass mark (0.2 eV and 25%, with differences under 50% off and 85% right in sign). RPBE met it. Trends between faces are barely tested. No measured case had a halogen, a precursor or a large ligand, or was on Mo or a silicide.", "Against 9 binding energies of H, O and small molecules on Ru, Rh and Ir, derived from measurements, the mean absolute error was 0.33 eV (29% of the mean size) in rev-vdW-DF2, 0.49 (43%) in r²SCAN+rVV10, 0.33 (29%) in optB88-vdW and 0.29 (25%) in RPBE. In rev-vdW-DF2, all of them were too strong. RPBE's error is mostly that of NH₃ and two alkanes, which it binds too weakly or not at all. In rev-vdW-DF2, 7 differences between them of over 0.2 eV (0.61 on average) were 25% off, and 100% had the right sign. So rev-vdW-DF2 missed our pass mark (0.2 eV and 25%, with differences under 50% off and 85% right in sign). Trends between faces are barely tested. No measured case had a halogen, a precursor or a large ligand, or was on Mo or a compound."], "this_network": {"fragments": 167, "steps": {"with a saddle": 285, "with no saddle on their lowest proposed path": 2, "with an estimated top": 1, "left out for want of a value": 1}, "layers": 12, "left_out": ["Rh(EtCp)(cod)* + O* → Rh(cod)* + cyclo[C(CH2CH3)(O)CHCHCHCH]*"]}, "how_steps_are_given": "Each functional's list is the reaction energy and the barrier (electronic, in eV), and log10 of the rate constant per second at 200, 300 and 400 °C. All are for the bare face, and count from reactants that lie apart, so crowding changes them. A rate is the constant times each reactant's coverage, and a landing's is for one site at its dose's pressure. The bonds and the prefactor are rev-vdW-DF2's, and the prefactor goes with the electronic barrier at 300 °C. The lists of fastest steps rank only scissions, chosen transfers and desorption, and not additions or most other reverse steps, which may be faster.", "cycle": {"simulation": "rev-vdW-DF2's at 300 °C", "outcome": "self-limited growth", "its last cycle's balance for each Rh atom, to two figures, without traces but with side reactions, which an endless supply of gas can make huge": "Rh(EtCp)(cod)(g) + 72000 O3(g) + 7.5 H2(g) → Rh(s) + 15 CO2(g) + 110000 O2(g) + 18 H2O(g)", "route": "One closed route along that cycle's net flows, for one unit of Rh. Others run beside it, so its net reaction needn't be the balance. On balance this route takes up no H2.", "net": {"reaction": "Rh(EtCp)(cod)(g) + 81/2 O3(g) → Rh(s) + 15 CO2(g) + 81/2 O2(g) + 21/2 H2O(g)", "electronic energy, and free energy at 200, 300 and 400 °C with each gas at 1 bar, in eV": {"rev-vdW-DF2": [-136.64, -153.2, -156.8, -160.3], "r²SCAN+rVV10": [-155.69, -172.26, -175.85, -179.35], "optB88-vdW": [-138.73, -155.3, -158.9, -162.4], "RPBE": [-142.63, -159.19, -162.79, -166.29]}, "agreement": "The functionals agree on the sign at 300 °C, where they differ by up to 19.05 eV, or 12% of its mean size.", "by_other_methods": {"about": "Enthalpy at 298 K, partly from measurement. The gases and the solid's free atoms are in each method, in Gaussians, with rev-vdW-DF2's vibrations. The atoms condense by their elements' measured enthalpies of sublimation (CRC Handbook, 2000), and a compound forms from its elements in rev-vdW-DF2. It has no spin–orbit coupling, whose lowering of a heavy atom would put deposition further downhill. No rate or simulation uses it. Against the tabulated enthalpies of 12 reductions of gaseous halides and oxides by H₂, the mean absolute error was 0.46 eV (20% of the mean size) in ωB97M-V, 0.55 (23%) in ωB97M(2) and 0.35 (15%) in CCSD(T). So ωB97M-V missed our pass mark (0.5 eV and 15%). On the 26 reactions by which the slabs' methods were checked, the mean absolute error was 0.72 eV (21% of the mean size) in ωB97M-V, 0.85 (25%) in ωB97M(2) and 0.32 (9.4%) in CCSD(T). On the 3 that burn ligands, the mean absolute error was 1.68 eV (2.7% of the mean size) in ωB97M-V, 1.68 (2.7%) in ωB97M(2) and 0.32 (2.1%) in CCSD(T) (on the 1 that gave a value). No scored case had Rh or Ir.", "enthalpy_at_25_°C_eV": {"CCSD(T)": -151.76, "ωB97M-V": -164.14, "ωB97M(2)": -162.15}}}, "doses": [{"dose": "Rh(EtCp)(cod)", "sum": "Rh(EtCp)(cod)(g) → Rh(s) + CCHCHCHC* + 2 CCHCHCC* + 7 H2(g)", "steps": [{"step": "Rh(EtCp)(cod)(g) → Rh(EtCp)(cod)*", "rev-vdW-DF2": [-3.24, 0.0, 3.7, 3.6, 3.6], "r²SCAN+rVV10": [-3.89, 0.0, 3.7, 3.6, 3.6], "optB88-vdW": [-3.16, 0.0, 3.7, 3.6, 3.6], "RPBE": [0.31, 0.31, -4.7, -4.2, -3.9]}, {"step": "Rh(EtCp)(cod)* → Rh(cyclo[CH2CH2CHCHCH2CHCHCH])(EtCp)* + H*", "rev-vdW-DF2": [-1.03, 0.49, 9.1, 9.8, 10.3], "r²SCAN+rVV10": [-1.14, 0.53, 8.7, 9.5, 10.1], "optB88-vdW": [-1.02, 0.55, 8.5, 9.3, 9.9], "RPBE": [-0.86, 0.51, 8.9, 9.7, 10.2], "bonds_at_the_saddle": "C–H 1.53 Å", "log10_prefactor": 14.1}, {"step": "Rh(cyclo[CH2CH2CHCHCH2CHCHCH])(EtCp)* → Rh(EtCp)* + cyclo[CH2CH2CHCHCH2CHCHCH]*", "rev-vdW-DF2": [-0.98, 0.83, 4.5, 6.0, 7.1], "r²SCAN+rVV10": [-1.05, 0.85, 4.3, 5.9, 7.0], "optB88-vdW": [-1.0, 0.76, 5.2, 6.7, 7.7], "RPBE": [-1.53, 0.68, 6.0, 7.3, 8.2], "bonds_at_the_saddle": "Rh–C 3.12 Å", "log10_prefactor": 13.3}, {"step": "cyclo[CH2CH2CHCHCH2CHCHCH]* → cyclo[CCH2CH2CHCHCH2CHCH]* + H*", "rev-vdW-DF2": [-0.28, 0.34, 10.6, 11.0, 11.3], "r²SCAN+rVV10": [-0.32, 0.34, 10.6, 11.0, 11.3], "optB88-vdW": [-0.14, 0.5, 8.9, 9.6, 10.1], "RPBE": [-0.19, 0.47, 9.3, 9.9, 10.3], "bonds_at_the_saddle": "C–H 1.56 Å", "log10_prefactor": 14.0}, {"step": "cyclo[CCH2CH2CHCHCH2CHCH]* → cyclo[CCCH2CH2CHCHCH2CH]* + H*", "rev-vdW-DF2": [-0.18, 0.6, 8.4, 9.3, 9.9], "r²SCAN+rVV10": [-0.33, 0.52, 9.2, 10.0, 10.5], "optB88-vdW": [-0.11, 0.72, 7.1, 8.2, 9.0], "RPBE": [0.06, 0.88, 5.5, 6.9, 7.9], "bonds_at_the_saddle": "C–H 1.49 Å", "log10_prefactor": 14.6}, {"step": "cyclo[CCCH2CH2CHCHCH2CH]* → cyclo[CCCH2CH2CCHCH2CH]* + H*", "rev-vdW-DF2": [0.33, 0.77, 6.7, 7.9, 8.7], "r²SCAN+rVV10": [0.29, 0.78, 6.7, 7.8, 8.7], "optB88-vdW": [0.39, 0.84, 6.0, 7.3, 8.2], "RPBE": [0.49, 0.94, 4.9, 6.4, 7.5], "bonds_at_the_saddle": "C–H 1.72 Å", "log10_prefactor": 14.7}, {"step": "Rh(EtCp)* → Rh(cyclo[C(CHCH3)CHCHCHCH])* + H*", "rev-vdW-DF2": [-0.35, 0.57, 8.2, 9.1, 9.7], "r²SCAN+rVV10": [-0.44, 0.57, 8.2, 9.0, 9.6], "optB88-vdW": [-0.27, 0.65, 7.4, 8.3, 9.1], "RPBE": [-0.13, 0.58, 8.1, 8.9, 9.6], "bonds_at_the_saddle": "C–H 1.43 Å", "log10_prefactor": 14.0}, {"step": "cyclo[CCCH2CH2CCHCH2CH]* → cyclo[CCCH2CH2CCCH2CH]* + H*", "rev-vdW-DF2": [-0.66, 0.28, 11.2, 11.5, 11.7], "r²SCAN+rVV10": [-0.75, 0.28, 11.2, 11.5, 11.7], "optB88-vdW": [-0.57, 0.39, 10.0, 10.5, 10.9], "RPBE": [-0.41, 0.56, 8.2, 9.1, 9.6], "bonds_at_the_saddle": "C–H 1.57 Å", "log10_prefactor": 14.0}, {"step": "Rh(cyclo[C(CHCH3)CHCHCHCH])* → Rh* + cyclo[C(CHCH3)CHCHCHCH]*", "rev-vdW-DF2": [0.1, 0.47, 8.1, 9.0, 9.6], "r²SCAN+rVV10": [0.11, 0.48, 8.1, 8.9, 9.5], "optB88-vdW": [0.07, 0.46, 8.3, 9.1, 9.7], "RPBE": [0.23, 0.53, 7.5, 8.5, 9.1], "bonds_at_the_saddle": "Rh–C 2.89 Å", "log10_prefactor": 13.2}, {"step": "cyclo[CCCH2CH2CCCH2CH]* → cyclo[CCCH2CHCCCHCH2]* + H*", "rev-vdW-DF2": [-0.08, 0.67, 7.1, 8.2, 8.9], "r²SCAN+rVV10": [-0.11, 0.69, 7.0, 8.0, 8.8], "optB88-vdW": [-0.02, 0.76, 6.1, 7.3, 8.2], "RPBE": [0.06, 0.82, 5.5, 6.8, 7.8], "bonds_at_the_saddle": "C–H 1.58 Å", "log10_prefactor": 14.1}, {"step": "cyclo[CCCH2CHCCCHCH2]* → CCHCH2CCCH2CHC*", "rev-vdW-DF2": [-0.37, 0.92, 4.0, 5.6, 6.8], "r²SCAN+rVV10": [-0.47, 0.91, 4.1, 5.7, 6.9], "optB88-vdW": [-0.29, 0.95, 3.6, 5.4, 6.6], "RPBE": [-0.28, 0.92, 3.9, 5.6, 6.8], "bonds_at_the_saddle": "C–C 1.94 Å", "log10_prefactor": 13.7}, {"step": "cyclo[C(CHCH3)CHCHCHCH]* → cyclo[C(CHCH2)CHCHCHCH]* + H*", "rev-vdW-DF2": [-0.35, 0.35, 9.9, 10.3, 10.7], "r²SCAN+rVV10": [-0.42, 0.31, 10.3, 10.7, 11.0], "optB88-vdW": [-0.28, 0.47, 8.6, 9.3, 9.8], "RPBE": [-0.34, 0.44, 9.0, 9.6, 10.0], "bonds_at_the_saddle": "C–H 1.37 Å", "log10_prefactor": 13.4}, {"step": "cyclo[C(CHCH2)CHCHCHCH]* → cyclo[C(CHCH)CHCHCHCH]* + H*", "rev-vdW-DF2": [0.24, 0.75, 6.3, 7.5, 8.3], "r²SCAN+rVV10": [0.16, 0.74, 6.3, 7.5, 8.3], "optB88-vdW": [0.36, 0.85, 5.2, 6.5, 7.5], "RPBE": [0.54, 0.96, 4.0, 5.5, 6.6], "bonds_at_the_saddle": "C–H 1.64 Å", "log10_prefactor": 14.0}, {"step": "CCHCH2CCCH2CHC* → CCHCH2CCCHCHC* + H*", "rev-vdW-DF2": [-0.51, 0.56, 8.4, 9.3, 9.9], "r²SCAN+rVV10": [-0.62, 0.53, 8.8, 9.6, 10.1], "optB88-vdW": [-0.47, 0.63, 7.6, 8.6, 9.3], "RPBE": [-0.52, 0.56, 8.4, 9.3, 9.9], "bonds_at_the_saddle": "C–H 1.52 Å", "log10_prefactor": 14.2}, {"step": "cyclo[C(CHCH)CHCHCHCH]* → cyclo[C(CHCH)CCHCHCH]* + H*", "rev-vdW-DF2": [-0.11, 0.56, 9.0, 9.8, 10.3], "r²SCAN+rVV10": [-0.25, 0.49, 9.7, 10.4, 10.8], "optB88-vdW": [0.03, 0.7, 7.4, 8.5, 9.2], "RPBE": [0.29, 0.95, 4.8, 6.3, 7.4], "bonds_at_the_saddle": "C–H 1.58 Å", "log10_prefactor": 14.7}, {"step": "CCHCH2CCCHCHC* → CCH2CHC* + CCHCHC*", "rev-vdW-DF2": [-0.07, 1.6, -3.7, -0.7, 1.4], "r²SCAN+rVV10": [-0.24, 1.55, -3.2, -0.3, 1.7], "optB88-vdW": [0.0, 1.69, -4.6, -1.5, 0.7], "RPBE": [-0.09, 1.65, -4.2, -1.1, 1.0], "bonds_at_the_saddle": "C–C 1.97 Å", "log10_prefactor": 13.4}, {"step": "cyclo[C(CHCH)CCHCHCH]* → cyclo[C(CHC)CCHCHCH]* + H*", "rev-vdW-DF2": [-0.07, 0.6, 7.8, 8.8, 9.5], "r²SCAN+rVV10": [-0.16, 0.6, 7.9, 8.8, 9.5], "optB88-vdW": [-0.02, 0.67, 7.1, 8.2, 8.9], "RPBE": [-0.14, 0.54, 8.5, 9.3, 9.9], "bonds_at_the_saddle": "C–H 1.60 Å", "log10_prefactor": 14.0}, {"step": "cyclo[C(CHC)CCHCHCH]* → cyclo[C(CHC)CCCHCH]* + H*", "rev-vdW-DF2": [0.11, 0.68, 7.3, 8.3, 9.1], "r²SCAN+rVV10": [0.11, 0.73, 6.8, 7.9, 8.7], "optB88-vdW": [0.16, 0.75, 6.5, 7.7, 8.5], "RPBE": [0.15, 0.73, 6.7, 7.9, 8.7], "bonds_at_the_saddle": "C–H 1.57 Å", "log10_prefactor": 14.3}, {"step": "cyclo[C(CHC)CCCHCH]* → CCHCHC(C)CHC*", "rev-vdW-DF2": [-0.38, 0.5, 8.5, 9.3, 9.9], "r²SCAN+rVV10": [-0.46, 0.55, 8.0, 8.9, 9.5], "optB88-vdW": [-0.39, 0.56, 7.9, 8.8, 9.5], "RPBE": [-0.37, 0.55, 8.0, 8.9, 9.5], "bonds_at_the_saddle": "C–C 1.86 Å", "log10_prefactor": 13.7}, {"step": "CCHCHC(C)CHC* → CCHCHCC* + CHC*", "rev-vdW-DF2": [-0.45, 1.13, 2.1, 4.1, 5.5], "r²SCAN+rVV10": [-0.55, 1.18, 1.5, 3.6, 5.1], "optB88-vdW": [-0.35, 1.21, 1.1, 3.3, 4.8], "RPBE": [-0.42, 1.2, 1.3, 3.4, 4.9], "bonds_at_the_saddle": "C–C 2.04 Å", "log10_prefactor": 14.0}, {"step": "CCH2CHC* → CCHCHC* + H*", "rev-vdW-DF2": [-0.33, 0.63, 8.0, 8.9, 9.6], "r²SCAN+rVV10": [-0.41, 0.62, 8.1, 9.0, 9.6], "optB88-vdW": [-0.25, 0.74, 6.9, 8.0, 8.7], "RPBE": [-0.19, 0.75, 6.7, 7.8, 8.6], "bonds_at_the_saddle": "C–H 1.41 Å", "log10_prefactor": 14.4}, {"step": "CCHCHC* → CCHCC* + H*", "rev-vdW-DF2": [0.57, 1.16, 3.1, 5.0, 6.3], "r²SCAN+rVV10": [0.58, 1.22, 2.5, 4.5, 5.9], "optB88-vdW": [0.7, 1.3, 1.6, 3.7, 5.2], "RPBE": [0.71, 1.31, 1.5, 3.6, 5.2], "bonds_at_the_saddle": "C–H 1.64 Å", "log10_prefactor": 15.2}, {"step": "CCHCC* → CCHC* + C*", "rev-vdW-DF2": [-0.58, 0.91, 3.8, 5.4, 6.6], "r²SCAN+rVV10": [-0.74, 0.92, 3.6, 5.3, 6.5], "optB88-vdW": [-0.57, 0.94, 3.4, 5.2, 6.4], "RPBE": [-0.64, 0.88, 4.0, 5.7, 6.8], "bonds_at_the_saddle": "C–C 1.96 Å", "log10_prefactor": 13.4}, {"step": "CCHCHC* + C* → CCHCHCC*", "rev-vdW-DF2": [0.3, 1.61, -3.7, -0.7, 1.4], "r²SCAN+rVV10": [0.46, 1.79, -5.6, -2.3, 0.0], "optB88-vdW": [0.18, 1.58, -3.4, -0.5, 1.6], "RPBE": [0.21, 1.61, -3.7, -0.7, 1.4], "bonds_at_the_saddle": "C–C 2.03 Å", "log10_prefactor": 13.4}, {"step": "CCHC* + H* → CHCHC*", "rev-vdW-DF2": [-0.36, 0.61, 6.5, 7.7, 8.5], "r²SCAN+rVV10": [-0.32, 0.65, 6.1, 7.3, 8.2], "optB88-vdW": [-0.46, 0.63, 6.3, 7.5, 8.4], "RPBE": [-0.5, 0.63, 6.4, 7.5, 8.4], "bonds_at_the_saddle": "C–H 1.56 Å", "log10_prefactor": 13.0}, {"step": "CHCHC* + CHC* → CCHCHCHC*", "rev-vdW-DF2": [0.08, 1.25, -0.5, 1.8, 3.4], "r²SCAN+rVV10": [0.24, 1.39, -2.1, 0.5, 2.3], "optB88-vdW": [0.01, 1.25, -0.6, 1.7, 3.4], "RPBE": [0.09, 1.32, -1.3, 1.2, 2.9], "bonds_at_the_saddle": "C–C 2.01 Å", "log10_prefactor": 12.8}, {"step": "2 H* → H2*, with no saddle by assumption", "times": "7", "note": "Many starts of H2* fell apart as they relaxed on the learned potential PET-MAD, so the simulation lets it split and rejoin with no saddle, beside any path that has one. DFT didn't test that.", "reaction_energy_eV": {"rev-vdW-DF2": 0.54, "r²SCAN+rVV10": 0.6, "optB88-vdW": 0.52, "RPBE": 0.48}}, {"step": "H2* → H2(g)", "times": "7", "rev-vdW-DF2": [0.59, 0.59, 8.3, 9.3, 10.0], "r²SCAN+rVV10": [0.75, 0.75, 6.5, 7.8, 8.7], "optB88-vdW": [0.52, 0.52, 9.0, 9.8, 10.4], "RPBE": [0.38, 0.38, 10.5, 11.1, 11.5], "log10_prefactor": 14.4}, {"step": "Rh* → Rh(s)", "reaction_energy_eV": {"rev-vdW-DF2": -0.4, "r²SCAN+rVV10": -0.39, "optB88-vdW": -0.38, "RPBE": -0.34}}]}, {"dose": "O3", "sum": "CCHCHCHC* + 2 CCHCHCC* + 81/2 O3(g) → 15 CO2(g) + 81/2 O2(g) + 7/2 H2O(g) + 7 O*", "steps": [{"step": "CCHCHCHC* → CHCHC* + CHC*", "rev-vdW-DF2": [-0.08, 1.17, 1.4, 3.5, 5.0], "r²SCAN+rVV10": [-0.24, 1.15, 1.6, 3.7, 5.1], "optB88-vdW": [-0.01, 1.24, 0.7, 2.9, 4.4], "RPBE": [-0.09, 1.22, 0.9, 3.0, 4.6], "bonds_at_the_saddle": "C–C 2.01 Å", "log10_prefactor": 13.8}, {"step": "CCHCHCC* → CCHCHC* + C*", "times": "2", "rev-vdW-DF2": [-0.3, 1.31, -0.2, 2.2, 3.9], "r²SCAN+rVV10": [-0.46, 1.33, -0.4, 2.0, 3.7], "optB88-vdW": [-0.18, 1.4, -1.1, 1.4, 3.2], "RPBE": [-0.21, 1.4, -1.1, 1.4, 3.2], "bonds_at_the_saddle": "C–C 2.03 Å", "log10_prefactor": 13.7}, {"step": "O3(g) → O3*", "times": "81/2", "rev-vdW-DF2": [-3.05, 0.0, 5.1, 5.0, 5.0], "r²SCAN+rVV10": [-3.37, 0.0, 5.1, 5.0, 5.0], "optB88-vdW": [-3.12, 0.0, 5.1, 5.0, 5.0], "RPBE": [-2.37, 0.0, 5.1, 5.0, 5.0]}, {"step": "O3* → O2* + O*, with no saddle by assumption", "times": "81/2", "note": "Many starts of O3* fell apart as they relaxed on the learned potential PET-MAD, so the simulation lets it split and rejoin with no saddle, beside any path that has one. DFT didn't test that.", "reaction_energy_eV": {"rev-vdW-DF2": -2.81, "r²SCAN+rVV10": -2.96, "optB88-vdW": -2.83, "RPBE": -2.73}}, {"step": "CCHCHC* + O* → CCHCHCO*", "times": "2", "rev-vdW-DF2": [0.19, 1.17, 0.2, 2.3, 3.9], "r²SCAN+rVV10": [0.28, 1.21, -0.2, 2.1, 3.6], "optB88-vdW": [0.14, 1.19, 0.0, 2.2, 3.8], "RPBE": [0.21, 1.35, -1.7, 0.8, 2.6], "bonds_at_the_saddle": "C–O 1.86 Å", "log10_prefactor": 12.7}, {"step": "CCHCHCO* → CHCHC* + CO*", "times": "2", "rev-vdW-DF2": [-1.01, 0.23, 11.3, 11.8, 12.1], "r²SCAN+rVV10": [-1.1, 0.21, 11.5, 11.9, 12.2], "optB88-vdW": [-1.05, 0.22, 11.4, 11.8, 12.2], "RPBE": [-1.38, 0.0, 13.0, 13.1, 13.1], "bonds_at_the_saddle": "C–C 1.77 Å", "log10_prefactor": 13.8}, {"step": "CHCHC* + O* → CHCHCO*", "times": "3", "rev-vdW-DF2": [0.47, 1.35, -1.5, 0.9, 2.7], "r²SCAN+rVV10": [0.49, 1.38, -1.9, 0.7, 2.5], "optB88-vdW": [0.41, 1.37, -1.8, 0.7, 2.5], "RPBE": [0.44, 1.55, -3.6, -0.8, 1.2], "bonds_at_the_saddle": "C–O 1.95 Å", "log10_prefactor": 12.8}, {"step": "CHCHCO* → C2H2* + CO*", "times": "3", "rev-vdW-DF2": [-1.02, 0.44, 9.1, 9.8, 10.4], "r²SCAN+rVV10": [-1.07, 0.43, 9.2, 9.9, 10.5], "optB88-vdW": [-0.97, 0.51, 8.3, 9.2, 9.9], "RPBE": [-1.09, 0.49, 8.6, 9.4, 10.0], "bonds_at_the_saddle": "C–C 1.77 Å", "log10_prefactor": 13.7}, {"step": "C2H2* + O* → CHCHO*", "times": "3", "rev-vdW-DF2": [0.53, 1.17, 0.1, 2.3, 3.8], "r²SCAN+rVV10": [0.64, 1.22, -0.4, 1.9, 3.5], "optB88-vdW": [0.42, 1.17, 0.2, 2.3, 3.9], "RPBE": [0.24, 1.29, -1.2, 1.2, 2.9], "bonds_at_the_saddle": "C–O 1.90 Å", "log10_prefactor": 12.6}, {"step": "CHCHO* → HCO* + CH*", "times": "3", "rev-vdW-DF2": [-0.44, 0.83, 4.6, 6.0, 7.0], "r²SCAN+rVV10": [-0.71, 0.81, 4.8, 6.2, 7.2], "optB88-vdW": [-0.21, 0.95, 3.3, 4.9, 6.1], "RPBE": [0.02, 1.05, 2.3, 4.1, 5.4], "bonds_at_the_saddle": "C–C 1.80 Å", "log10_prefactor": 13.3}, {"step": "CHC* + O* → CHCO*", "rev-vdW-DF2": [0.33, 1.75, -5.6, -2.4, -0.1], "r²SCAN+rVV10": [0.32, 1.8, -6.2, -2.8, -0.5], "optB88-vdW": [0.32, 1.77, -5.8, -2.5, -0.2], "RPBE": [0.39, 1.92, -7.5, -3.9, -1.4], "bonds_at_the_saddle": "C–O 1.99 Å", "log10_prefactor": 13.0}, {"step": "CHCO* → CO* + CH*", "rev-vdW-DF2": [-0.8, 0.64, 7.1, 8.3, 9.1], "r²SCAN+rVV10": [-0.82, 0.8, 5.5, 6.9, 8.0], "optB88-vdW": [-0.8, 0.64, 7.1, 8.3, 9.1], "RPBE": [-1.05, 0.3, 10.8, 11.3, 11.7], "bonds_at_the_saddle": "C–C 1.64 Å", "log10_prefactor": 13.9}, {"step": "O2* → O2(g)", "times": "81/2", "rev-vdW-DF2": [2.22, 2.22, -6.6, -2.6, 0.2], "r²SCAN+rVV10": [2.15, 2.15, -5.9, -2.0, 0.7], "optB88-vdW": [2.24, 2.24, -6.9, -2.8, 0.0], "RPBE": [1.64, 1.64, -0.4, 2.5, 4.5], "log10_prefactor": 16.9}, {"step": "CH* + O* → HCO*", "times": "4", "rev-vdW-DF2": [0.38, 1.07, 1.2, 3.2, 4.6], "r²SCAN+rVV10": [0.35, 1.11, 0.8, 2.8, 4.3], "optB88-vdW": [0.37, 1.05, 1.4, 3.3, 4.7], "RPBE": [0.5, 1.2, -0.2, 2.0, 3.6], "bonds_at_the_saddle": "C–O 1.87 Å", "log10_prefactor": 12.6}, {"step": "HCO* → CO* + H*", "times": "7", "rev-vdW-DF2": [-0.99, 0.09, 13.0, 13.1, 13.1], "r²SCAN+rVV10": [-0.93, 0.09, 13.0, 13.1, 13.1], "optB88-vdW": [-1.05, 0.11, 12.9, 13.0, 13.1], "RPBE": [-1.36, 0.05, 13.0, 13.1, 13.1], "bonds_at_the_saddle": "C–H 1.42 Å", "log10_prefactor": 13.9}, {"step": "C* + O* → CO*", "times": "2", "rev-vdW-DF2": [-0.45, 1.25, -0.7, 1.6, 3.3], "r²SCAN+rVV10": [-0.34, 1.33, -1.5, 1.0, 2.7], "optB88-vdW": [-0.59, 1.19, 0.0, 2.2, 3.7], "RPBE": [-0.75, 1.32, -1.4, 1.0, 2.8], "bonds_at_the_saddle": "C–O 2.04 Å", "log10_prefactor": 12.7}, {"step": "CO* + O* → CO2*", "times": "15", "rev-vdW-DF2": [0.62, 1.23, -1.0, 1.3, 2.9], "r²SCAN+rVV10": [0.47, 1.14, -0.1, 2.0, 3.5], "optB88-vdW": [0.7, 1.29, -1.7, 0.7, 2.4], "RPBE": [1.05, 1.63, -5.2, -2.2, -0.1], "bonds_at_the_saddle": "C–O 1.89 Å", "log10_prefactor": 12.1}, {"step": "CO2* → CO2(g)", "times": "15", "rev-vdW-DF2": [0.69, 0.69, 9.2, 10.5, 11.4], "r²SCAN+rVV10": [1.05, 1.05, 5.5, 7.4, 8.7], "optB88-vdW": [0.61, 0.61, 10.0, 11.2, 11.9], "RPBE": [-0.37, 0.0, 13.0, 13.1, 13.1], "log10_prefactor": 16.6}, {"step": "H* + O* → OH*", "times": "7/2", "rev-vdW-DF2": [-0.11, 0.82, 5.0, 6.4, 7.4], "r²SCAN+rVV10": [-0.13, 0.86, 4.5, 6.1, 7.1], "optB88-vdW": [-0.13, 0.88, 4.3, 5.9, 7.0], "RPBE": [-0.14, 0.95, 3.6, 5.3, 6.5], "bonds_at_the_saddle": "O–H 1.46 Å", "log10_prefactor": 13.6}, {"step": "OH* + H* → H2O*", "times": "7/2", "rev-vdW-DF2": [0.49, 1.13, 2.1, 4.1, 5.5], "r²SCAN+rVV10": [0.58, 1.23, 1.0, 3.2, 4.7], "optB88-vdW": [0.49, 1.18, 1.5, 3.6, 5.1], "RPBE": [0.4, 1.26, 0.7, 2.9, 4.5], "bonds_at_the_saddle": "O–H 1.38 Å", "log10_prefactor": 14.0}, {"step": "H2O* → H2O(g)", "times": "7/2", "rev-vdW-DF2": [0.65, 0.65, 8.3, 9.4, 10.0], "r²SCAN+rVV10": [0.8, 0.8, 6.8, 8.1, 8.9], "optB88-vdW": [0.65, 0.65, 8.3, 9.3, 10.0], "RPBE": [0.23, 0.23, 12.8, 13.0, 13.1], "log10_prefactor": 15.1}]}, {"dose": "H2", "sum": "7 H2(g) + 7 O* → 7 H2O(g)", "steps": [{"step": "H2(g) → H2*", "times": "7", "rev-vdW-DF2": [-0.59, 0.0, 5.8, 5.7, 5.7], "r²SCAN+rVV10": [-0.75, 0.0, 5.8, 5.7, 5.7], "optB88-vdW": [-0.52, 0.0, 5.8, 5.7, 5.7], "RPBE": [-0.38, 0.0, 5.8, 5.7, 5.7]}, {"step": "H2* → 2 H*, with no saddle by assumption", "times": "7", "note": "Many starts of H2* fell apart as they relaxed on the learned potential PET-MAD, so the simulation lets it split and rejoin with no saddle, beside any path that has one. DFT didn't test that.", "reaction_energy_eV": {"rev-vdW-DF2": -0.54, "r²SCAN+rVV10": -0.6, "optB88-vdW": -0.52, "RPBE": -0.48}}, {"step": "H* + O* → OH*", "times": "14", "values": "as above"}, {"step": "2 OH* → H2O* + O*", "times": "7", "rev-vdW-DF2": [0.6, 0.68, 6.3, 7.4, 8.1], "r²SCAN+rVV10": [0.72, 0.75, 5.6, 6.7, 7.6], "optB88-vdW": [0.62, 0.68, 6.3, 7.3, 8.1], "RPBE": [0.54, 0.8, 5.0, 6.3, 7.2], "bonds_at_the_saddle": "O–H 1.30 Å, H–O 1.16 Å", "log10_prefactor": 13.3}, {"step": "H2O* → H2O(g)", "times": "7", "values": "as above"}]}]}, "competing_reactions": {"fastest_steps_of_each_reactant_and_ligand": {"Rh(EtCp)(cod)*": [{"step": "Rh(EtCp)(cod)* → Rh(cyclo[CH2CH2CHCHCH2CHCHCH])(EtCp)* + H*", "values": "as above"}, {"step": "Rh(EtCp)(cod)* → Rh(cyclo[CCH2CH2CHCHCH2CH2CH])(EtCp)* + H*", "rev-vdW-DF2": [-1.4, 0.47, 8.9, 9.6, 10.1], "r²SCAN+rVV10": [-1.54, 0.46, 9.1, 9.8, 10.3], "optB88-vdW": [-1.29, 0.55, 8.1, 8.9, 9.5], "RPBE": [-1.49, 0.61, 7.5, 8.4, 9.1], "bonds_at_the_saddle": "C–H 1.57 Å", "log10_prefactor": 13.8}, {"step": "Rh(EtCp)(cod)* → Rh(cod)* + (EtCp)*", "rev-vdW-DF2": [-1.69, 0.45, 8.8, 9.6, 10.1], "r²SCAN+rVV10": [-1.73, 0.51, 8.2, 9.1, 9.7], "optB88-vdW": [-1.74, 0.47, 8.6, 9.4, 10.0], "RPBE": [-2.4, 0.39, 9.4, 10.1, 10.6], "bonds_at_the_saddle": "Rh–C 2.27 Å", "log10_prefactor": 13.5}, {"step": "Rh(EtCp)(cod)* → Rh(EtCp)(cod)(g)", "rev-vdW-DF2": [3.24, 3.24, -16.5, -10.3, -6.0], "r²SCAN+rVV10": [3.89, 3.89, -23.3, -16.0, -10.8], "optB88-vdW": [3.16, 3.16, -15.6, -9.6, -5.4], "RPBE": [-0.31, 0.0, 13.0, 13.1, 13.1], "log10_prefactor": 18.2}], "O3*": [{"step": "O3* → O2* + O*", "note": "Its lowest proposed path had no saddle. Any further barrier is the height of a pose on that path over the lowest one.", "rev-vdW-DF2": [-2.81, 0.03, 11.3, 11.3, 11.4], "r²SCAN+rVV10": [-2.96, 0.0, 13.0, 13.1, 12.9], "optB88-vdW": [-2.83, 0.03, 11.2, 11.3, 11.3], "RPBE": [-2.73, 0.51, 6.2, 7.2, 7.8], "log10_prefactor": 11.6}, {"step": "O3* → O3(g)", "rev-vdW-DF2": [3.05, 3.05, -16.2, -10.7, -6.8], "r²SCAN+rVV10": [3.37, 3.37, -19.6, -13.5, -9.2], "optB88-vdW": [3.12, 3.12, -17.0, -11.4, -7.4], "RPBE": [2.37, 2.37, -9.0, -4.7, -1.8], "log10_prefactor": 16.1}], "H2*": [{"step": "H2* → 2 H*", "rev-vdW-DF2": [-0.54, 0.01, 13.0, 13.1, 13.1], "r²SCAN+rVV10": [-0.6, 0.0, 13.0, 13.1, 13.1], "optB88-vdW": [-0.52, 0.03, 13.0, 13.1, 13.1], "RPBE": [-0.48, 0.02, 13.0, 13.1, 13.1], "bonds_at_the_saddle": "H–H 1.06 Å", "log10_prefactor": 13.2}, {"step": "H2* → H2(g)", "values": "as above"}], "(EtCp)*": [{"step": "(EtCp)* → cyclo[C(CHCH3)CHCHCHCH]* + H*", "rev-vdW-DF2": [-0.36, 0.36, 10.0, 10.5, 10.8], "r²SCAN+rVV10": [-0.47, 0.31, 10.5, 10.9, 11.2], "optB88-vdW": [-0.31, 0.44, 9.1, 9.8, 10.2], "RPBE": [-0.02, 0.5, 8.5, 9.3, 9.8], "bonds_at_the_saddle": "C–H 1.42 Å", "log10_prefactor": 13.6}, {"step": "(EtCp)* + O* → cyclo[C(CHCH3)CHCHCHCH]* + OH*", "rev-vdW-DF2": [-0.47, 1.08, 2.2, 4.0, 5.3], "r²SCAN+rVV10": [-0.61, 1.09, 2.1, 3.9, 5.2], "optB88-vdW": [-0.44, 1.12, 1.8, 3.6, 5.0], "RPBE": [-0.16, 1.38, -1.0, 1.3, 3.0], "bonds_at_the_saddle": "C–H 1.38 Å, H–O 1.36 Å", "log10_prefactor": 13.5}], "cod*": [{"step": "cod* → cyclo[CH2CH2CHCHCH2CHCHCH]* + H*", "rev-vdW-DF2": [-0.4, 0.34, 10.2, 10.6, 10.9], "r²SCAN+rVV10": [-0.5, 0.29, 10.7, 11.0, 11.2], "optB88-vdW": [-0.35, 0.43, 9.2, 9.8, 10.2], "RPBE": [-0.14, 0.59, 7.5, 8.4, 9.0], "bonds_at_the_saddle": "C–H 1.37 Å", "log10_prefactor": 13.6}, {"step": "cod* → cyclo[CCH2CH2CHCHCH2CH2CH]* + H*", "rev-vdW-DF2": [-0.22, 0.4, 9.7, 10.2, 10.6], "r²SCAN+rVV10": [-0.31, 0.39, 9.8, 10.3, 10.6], "optB88-vdW": [-0.05, 0.56, 8.0, 8.8, 9.4], "RPBE": [0.02, 0.67, 6.9, 7.8, 8.5], "bonds_at_the_saddle": "C–H 1.57 Å", "log10_prefactor": 13.8}, {"step": "cod* + O* → cyclo[CCH2CH2CHCHCH2CH2CH]* + OH*", "rev-vdW-DF2": [-0.33, 1.13, 2.6, 4.4, 5.7], "r²SCAN+rVV10": [-0.44, 1.17, 2.2, 4.1, 5.4], "optB88-vdW": [-0.19, 1.2, 1.9, 3.8, 5.2], "RPBE": [-0.12, 1.48, -1.0, 1.4, 3.1], "bonds_at_the_saddle": "C–H 1.44 Å, H–O 1.25 Å", "log10_prefactor": 14.4}, {"step": "cod* → cod(g)", "rev-vdW-DF2": [2.73, 2.73, -10.5, -5.5, -2.0], "r²SCAN+rVV10": [3.17, 3.17, -15.2, -9.4, -5.3], "optB88-vdW": [2.69, 2.69, -10.1, -5.2, -1.7], "RPBE": [0.95, 0.95, 8.3, 10.1, 11.2], "log10_prefactor": 18.5}]}, "the_precursor_alone": {"about": "One dose and purge of the precursor on the clean face at 400 °C, in rev-vdW-DF2's simulation.", "gases_given_off_less_taken_up_per_nm2": {"H2(g)": 9.7, "Rh(EtCp)(cod)(g)": -1.2, "cod(g)": 0.0068}, "left_on_each_nm2": {"CCHCHCC*": 2.5, "CCHCC*": 0.9, "C*": 0.82, "C2*": 0.48, "CCHC*": 0.14}, "one_of_its_routes": "Rh(EtCp)(cod)(g) → Rh(s) + 3 CCHCHCC* + 15/2 H2(g)", "steps": [{"step": "Rh(EtCp)(cod)(g) → Rh(EtCp)(cod)*", "values": "as above"}, {"step": "Rh(EtCp)(cod)* → Rh(cyclo[CH2CH2CHCHCH2CHCHCH])(EtCp)* + H*", "values": "as above"}, {"step": "Rh(cyclo[CH2CH2CHCHCH2CHCHCH])(EtCp)* → Rh(EtCp)* + cyclo[CH2CH2CHCHCH2CHCHCH]*", "values": "as above"}, {"step": "cyclo[CH2CH2CHCHCH2CHCHCH]* → cyclo[CCH2CH2CHCHCH2CHCH]* + H*", "values": "as above"}, {"step": "cyclo[CCH2CH2CHCHCH2CHCH]* → cyclo[CCCH2CH2CHCHCH2CH]* + H*", "values": "as above"}, {"step": "cyclo[CCCH2CH2CHCHCH2CH]* → cyclo[CCCH2CH2CCHCH2CH]* + H*", "values": "as above"}, {"step": "Rh(EtCp)* → Rh(cyclo[C(CHCH3)CHCHCHCH])* + H*", "values": "as above"}, {"step": "cyclo[CCCH2CH2CCHCH2CH]* → cyclo[CCCH2CH2CCCH2CH]* + H*", "values": "as above"}, {"step": "Rh(cyclo[C(CHCH3)CHCHCHCH])* → Rh* + cyclo[C(CHCH3)CHCHCHCH]*", "values": "as above"}, {"step": "cyclo[CCCH2CH2CCCH2CH]* → cyclo[CCCH2CHCCCHCH2]* + H*", "values": "as above"}, {"step": "cyclo[CCCH2CHCCCHCH2]* → CCHCH2CCCH2CHC*", "values": "as above"}, {"step": "cyclo[C(CHCH3)CHCHCHCH]* → cyclo[C(CHCH2)CHCHCHCH]* + H*", "values": "as above"}, {"step": "cyclo[C(CHCH2)CHCHCHCH]* → cyclo[C(CHCH)CHCHCHCH]* + H*", "values": "as above"}, {"step": "CCHCH2CCCH2CHC* → CCHCH2CCCHCHC* + H*", "values": "as above"}, {"step": "cyclo[C(CHCH)CHCHCHCH]* → cyclo[C(CHCH)CCHCHCH]* + H*", "values": "as above"}, {"step": "CCHCH2CCCHCHC* → CCH2CHC* + CCHCHC*", "values": "as above"}, {"step": "cyclo[C(CHCH)CCHCHCH]* → cyclo[C(CHC)CCHCHCH]* + H*", "values": "as above"}, {"step": "cyclo[C(CHC)CCHCHCH]* → cyclo[C(CHC)CCCHCH]* + H*", "values": "as above"}, {"step": "cyclo[C(CHC)CCCHCH]* → CCHCHC(C)CHC*", "values": "as above"}, {"step": "CCHCHC(C)CHC* → CCHCHCC* + CHC*", "values": "as above"}, {"step": "CCH2CHC* → CCHCHC* + H*", "values": "as above"}, {"step": "CHC* → C2* + H*", "rev-vdW-DF2": [0.39, 1.05, 3.4, 5.1, 6.4], "r²SCAN+rVV10": [0.32, 1.05, 3.4, 5.2, 6.4], "optB88-vdW": [0.44, 1.11, 2.7, 4.6, 5.9], "RPBE": [0.48, 1.13, 2.5, 4.5, 5.8], "bonds_at_the_saddle": "C–H 1.56 Å", "log10_prefactor": 14.4}, {"step": "C2* → 2 C*", "rev-vdW-DF2": [-0.57, 1.45, -1.9, 0.8, 2.6], "r²SCAN+rVV10": [-0.72, 1.53, -2.7, 0.1, 2.0], "optB88-vdW": [-0.42, 1.48, -2.2, 0.5, 2.3], "RPBE": [-0.5, 1.4, -1.4, 1.2, 2.9], "bonds_at_the_saddle": "C–C 1.93 Å", "log10_prefactor": 13.5}, {"step": "CCHCHC* + C* → CCHCHCC*", "times": "2", "values": "as above"}, {"step": "2 H* → H2*, with no saddle by assumption", "times": "15/2", "values": "as above"}, {"step": "H2* → H2(g)", "times": "15/2", "values": "as above"}, {"step": "Rh* → Rh(s)", "values": "as above"}]}, "by_thermodynamics": {"about": "Each reactant's most favourable overall reaction by itself or with the film, whatever its rate, among the calculated solids and this network's gases, by rev-vdW-DF2's free energy at 300 °C.", "Rh(EtCp)(cod)": {"reaction": "Rh(EtCp)(cod)(g) → Rh(s) + 39/4 C(s) + 21/4 CH4(g)", "electronic energy, and free energy at 200, 300 and 400 °C with each gas at 1 bar, in eV": {"rev-vdW-DF2": [-5.4, -8.44, -9.0, -9.54], "r²SCAN+rVV10": [-5.55, -8.59, -9.15, -9.69], "optB88-vdW": [-5.59, -8.63, -9.19, -9.73], "RPBE": [-4.87, -7.9, -8.46, -9.0]}, "agreement": "The functionals agree on the sign at 300 °C, where they differ by up to 0.73 eV, or 8% of its mean size."}, "O3": {"reaction": "3/2 Rh(s) + O3(g) → 3/2 RhO2(s)", "electronic energy, and free energy at 200, 300 and 400 °C with each gas at 1 bar, in eV": {"rev-vdW-DF2": [-5.55, -4.43, -4.21, -3.99], "r²SCAN+rVV10": [-6.35, -5.22, -5.01, -4.79], "optB88-vdW": [-5.94, -4.82, -4.6, -4.38], "RPBE": [-4.22, -3.1, -2.88, -2.67]}, "agreement": "The functionals agree on the sign at 300 °C, where they differ by up to 2.13 eV, or 51% of its mean size."}, "H2": "none"}, "decomposition_in_the_gas": {"method": "Single points in Gaussian bases in our DFT code, on PBE0-D3(BJ) structures, for the single steps that a search with the learned potential OrbMol-v2 found likeliest. Saddles have transition-state theory's rates, and bonds that break without one a ceiling, from rejoining at every collision. The rates are for 10 Pa of the vapour in 100 Pa of N2, and are forward ones alone, so less is lost where the products rejoin. Surfaces, chains and routes of several steps aren't counted, and can be far faster. Against 5 measured rates of silanes' and aluminium alkyls' eliminations at high pressure, the rates were off by a mean factor of 18.1 in ωB97M-V, 19.8 in PBE0-D3(BJ) and 86.0 in r²SCAN-D4. As free-energy barriers, in ωB97M-V, 8 differences between them of over 0.2 eV (0.68 on average) were 29% off, and 100% had the right sign. So ωB97M-V missed our pass mark (tenfold, with differences under 50% off and 85% right in sign). No transition metal's rate was checked, nor the slowing at low pressure. These rates aren't in the simulation.", "Rh(EtCp)(cod)": {"fastest_at_400_°C": "Rh(EtCp)(cod) → Rh(EtCp) + cod", "doubts": ["A cyclic diene can pass its hydrogens to the metal and on to another ligand, or lose them as H2, in several steps, which the total lacks.", "Some of these results are doubtful; see the notes after them."], "log10 of a ceiling on the calculated channels' forward rate per second at 200, 300 and 400 °C": {"ωB97M-V": [-15.5, -9.0, -4.5], "PBE0-D3(BJ)": [-16.2, -10.0, -5.5], "r²SCAN-D4": [-12.9, -7.2, -3.3], "ωB97M(2)": [-18.1, -11.7, -7.0]}, "notes_on_the_results": {"doubts": ["The fastest channel, Rh(EtCp)(cod) → Rh(EtCp) + cod, needs a change of spin, so its real rate may be lower by many powers of ten.", "ωB97M-V's energy of Rh(EtCp)(cod) → Rh(EtCp) + cod is 54 kJ/mol below CCSD(T)'s 402 (both electronic), so the main value is unsure."]}}, "O3": {"fastest_at_400_°C": "O3 → O2 + O", "log10 of a ceiling on the calculated channels' forward rate per second at 200, 300 and 400 °C": {"ωB97M-V": [0.5, 1.8, 2.7], "PBE0-D3(BJ)": [0.5, 1.8, 2.7], "r²SCAN-D4": [-1.4, 0.2, 1.4], "ωB97M(2)": [0.3, 1.6, 2.5], "CCSD(T)": [-1.6, 0.1, 1.3]}}, "H2": {"fastest_at_400_°C": "H2 → 2 H", "log10 of a ceiling on the calculated channels' forward rate per second at 200, 300 and 400 °C": {"ωB97M-V": [-39.8, -31.6, -25.8], "PBE0-D3(BJ)": [-38.0, -30.1, -24.5], "r²SCAN-D4": [-39.4, -31.3, -25.6], "ωB97M(2)": [-39.8, -31.6, -25.8], "CCSD(T)": [-40.2, -31.9, -26.1]}}}}, "simulated_growth": {"about": "Simulated every 25 °C. Growth is the metal's atoms a nm² in the last cycle, and counts from 0.15. It's unlimited, as in chemical vapour deposition, if it's over 30 or if a dose of the precursor by itself still deposits over a quarter as much after 200 to 1,900 s of it, on the shared steps, which lack any traps or routes that this cycle's add. That deposit may then still be changing, by tenfold or more. What one reactant deposits otherwise is named at about that share, and etching is a net loss of the metal. Such rates assume an endless supply of gas. Self-limited growth needn't be saturated, since the cycle may clear the residues that stop a reactant by itself. A window is where growth is self-limited, the metal's share of the deposit is within 9 at.% of the film's, the precursor doesn't go on depositing with its residues, and no foreign solid is named. One is named only if it's favoured at the end of every dose (in unlimited growth, of the precursor's), among the elements and the incomplete set of compounds, nearly all binary, that were calculated. The face also has to hold over one atom a nm² of each of its foreign elements, even if only in whole ligands, so a solid may be favoured within a window too. Of several, the one that gains most for each of its atoms is named, though another may be more stable. Where the cycles swing, and no solid passes that test in all of them, one that passes it in over half of them is named. Wherever growth passed those tests as self-limited, up to five cycles were also run with the precursor's dose 100 times as long, and likewise with that of any co-reactant with Al or Zn. The precursor's part of a deposit is its metal, and that co-reactant's is all the rest. Unless that part was then under 4.5 atoms a nm², or under 7.5 times the usual growth, whole runs followed with the dose 10 and 100 times as long, and one that swings gives its mean. A rise from one length to the next is steep if each usual dose's length adds over 0.15 atoms a nm², and over a quarter of the usual growth. Growth doesn't count as self-limited where that part passes 45 atoms a nm² (80 for the precursor on a metal, with a co-reactant of Si or B, or with one of Al or Zn where the precursor alone deposits under 0.15) with or after a steep rise, even if it then levels off. Where the hundredfold dose gave under 45, but over 13.5 and over 22.5 times the usual growth, a dose 1,000 times as long was run too, which counts only if its own rise is steep. All those runs start from the clean face, which a longer dose can poison sooner, so a rise can be missed. The amounts are given up to 400 °C, and not for the further runs. All four functionals put every checked deposition from a halide, a carbonyl or RuO4 too far uphill, by about half of its enthalpy's mean size, so a lack of growth, or etching, may be false even where they agree.", "doubt": "In the model all sites are alike, and each fragment and top has the best place that was found, so on this face every site can act as the step's edge, and the terraces have no paths of their own. As the precursor lands, a ligand already lets go of much of its hold on the metal, so its binding includes that, and its first barriers aren't those of the whole molecule. Whether a search finds such a form is partly chance, and can make similar precursors' binding differ by over 2 eV. The precursor's carbon has no sink in the model's main runs, so any that stays shuts the face, and limits the growth by assumption. A lack of deposition by the precursor alone, or a window's upper end, is therefore no sign that it's stable. In the other limit, if its carbon can also become graphite with no barrier, which may be too easy, the precursor alone first goes on depositing at 275 °C in rev-vdW-DF2. Only bare C atoms and chains become graphite, so any other fragments can jam the face, and delay that by over 100 K. RhO2 leaves as fast as its vapour pressure in the model allows at 375 to 650 °C in RPBE. That rate is an upper bound, and the pressure can be several powers of ten off, so any etching, onset or end of growth there is unsure. At 200 °C in r²SCAN+rVV10 the cycles don't settle, but swing, and their mean is given. Such swings need the model's uniform layer, and may not be real. Up to 400 °C the film is etched as RhO2 in only some functionals (375 to 400 °C in RPBE), so that may be their error. At 375 °C that gas's vapour pressure is about 1e-17 Pa in rev-vdW-DF2, 1e-23 Pa in r²SCAN+rVV10, 1e-18 Pa in optB88-vdW and 1e-5 Pa in RPBE. Near or below the simulated amounts of O*, DFT's layers rebuild the face or react, so their saturation is unsure, and a real face may go on reacting. Whether rev-vdW-DF2 has a window rests on which adsorbates are assumed to crowd each other.", "rev-vdW-DF2": {"outcomes": {"50 to 150 °C": "no growth of Rh", "175 to 650 °C": "self-limited growth"}, "°C": [100, 150, 200, 250, 300, 350, 400], "Rh in a cycle": [0.0097, 0, 1.4, 1.4, 1.4, 1.3, 1.3], "Rh from the precursor alone, with no sink for its carbon": [0, 0, 0, 0, 0, 0, 0], "Rh from the precursor alone, if its residues can form solids, and its carbon graphite, with no barrier": [0, 0, 0, 0, 1.8, 2.1, 7.0], "still_changing_in_the_last_cycle": "125 °C", "C left in broken ligands by its first dose": [20, 21, 21, 21, 20, 19, 18], "at_150_°C_where_the_cycles_give_no_growth": {"left_on_each_nm2": {"CCHCH2CCCHCHC*": 2.2, "CCHCHCC*": 0.88, "H*": 0.054}, "most_limiting_step": "CCHCH2CCCHCHC* → CCH2CHC* + CCHCHC*, in the dose and purge of H2. Its barrier on the bare face is 1.60 eV. Made ten times faster both ways, it raises the growth a few cycles later from 0.0013 to 0.012, the most of 53 tried that pile up no residue. Over the last 20 of 200 more cycles the mean growth is 0.013 with that haste, and 0.0013 without."}}, "r²SCAN+rVV10": {"outcomes": {"50 to 175 °C": "no growth of Rh", "200 to 650 °C": "self-limited growth"}, "°C": [100, 150, 200, 250, 300, 350, 400], "Rh in a cycle": [0.012, 0.0078, 0.96, 1.4, 1.4, 1.4, 1.3], "Rh from the precursor alone, with no sink for its carbon": [0, 0, 0, 0, 0, 0, 0], "Rh from the precursor alone, if its residues can form solids, and its carbon graphite, with no barrier": [0, 0, 0, 0, 1.5, 1.7, 2.8], "where_the_layer_swings_from_cycle_to_cycle_so_that_the_last_ones'_mean_is_given": "200 °C", "C left in broken ligands by its first dose": [20, 21, 21, 21, 21, 20, 20], "at_175_°C_where_the_cycles_give_no_growth": {"left_on_each_nm2": {"CCHCHCC*": 2.7, "H*": 2.1, "CCHCHC(C)CHC*": 0.48, "CCHCH2CCCHCHC*": 0.26}, "most_limiting_step": "CCHCH2CCCHCHC* → CCH2CHC* + CCHCHC*, in the dose and purge of H2. Its barrier on the bare face is 1.55 eV. Made ten times faster both ways, it raises the growth a few cycles later from 0.011 to 0.32, the most of 51 tried that pile up no residue. Over the last 20 of 200 more cycles the mean growth is 0.33 with that haste, and 0.0041 without."}}, "optB88-vdW": {"outcomes": {"50 to 175 °C": "no growth of Rh", "200 to 650 °C": "self-limited growth"}, "°C": [100, 150, 200, 250, 300, 350, 400], "Rh in a cycle": [0.0068, 0.0086, 1.1, 1.4, 1.4, 1.4, 1.4], "Rh from the precursor alone, with no sink for its carbon": [0, 0, 0, 0, 0, 0, 0], "Rh from the precursor alone, if its residues can form solids, and its carbon graphite, with no barrier": [0, 0, 0, 0, 1.7, 2.2, 3.2], "C left in broken ligands by its first dose": [21, 21, 21, 21, 21, 21, 20], "at_175_°C_where_the_cycles_give_no_growth": {"left_on_each_nm2": {"CCHCHCC*": 1.6, "CCHCH2CCCHCHC*": 1.4, "CHCCCHCHC*": 0.29}, "most_limiting_step": "CCHCH2CCCHCHC* → CHCCCH2CHC* + CHC*, in the dose and purge of H2. Its barrier on the bare face is 1.29 eV. Made ten times faster both ways, it raises the growth a few cycles later from 0.0054 to 0.018, the most of 73 tried that pile up no residue. Over the last 20 of 200 more cycles the mean growth is 0.059 with that haste, and 0.0021 without."}}, "RPBE": {"outcomes": {"50 to 350 °C": "no growth of Rh", "375 to 650 °C": "etching"}, "°C": [100, 150, 200, 250, 300, 350, 400], "Rh in a cycle": [0, 0, 0, 0, 0, -0.018, -3.1], "Rh from the precursor alone, with no sink for its carbon": [0, 0, 0, 0, 0, 0, 0], "Rh from the precursor alone, if its residues can form solids, and its carbon graphite, with no barrier": [0, 0, 0, 0, 0, 0, 0], "C left in broken ligands by its first dose": [0, 0, 0, 0, 0, 0, 0], "at_350_°C_where_the_cycles_give_no_growth": {"left_on_each_nm2": {}}}, "rev-vdW-DF2, if every adsorbate crowds every other": {"50 to 250 °C": "no growth of Rh, with solid RhO2 favoured", "275 °C": "no growth of Rh, with solid C favoured", "300 to 450 °C": "self-limited growth, with solid C favoured", "475 to 650 °C": "self-limited growth"}}, "one_simulated_cycle": {"about": "Cycle 3 of rev-vdW-DF2's simulation at 300 °C, on each nm². Only the largest amounts are given.", "doses": [{"dose": "Rh(EtCp)(cod)", "gases_given_off_less_taken_up": {"H2(g)": 9.3, "Rh(EtCp)(cod)(g)": -1.4, "cod(g)": 0.024}, "left_after_its_purge": {"CCHCHCC*": 1.9, "CCHCHCHC*": 0.8, "CCHCH2CCCHCHC*": 0.48, "C2*": 0.29, "CCHCHC(C)CHC*": 0.13, "CCHCHCHCC*": 0.12}}, {"dose": "O3", "gases_given_off_less_taken_up": {"O2(g)": 150000, "O3(g)": -99000, "CO2(g)": 20, "H2O(g)": 4.8}, "left_after_its_purge": {"O*": 18, "RhO2*": 0.91}}, {"dose": "H2", "gases_given_off_less_taken_up": {"H2(g)": -20, "H2O(g)": 20}, "left_after_its_purge": {}}]}, "simulated_window_up_to_400_°C": {"rev-vdW-DF2": "175 to 400 °C", "r²SCAN+rVV10": "200 to 400 °C", "optB88-vdW": "200 to 400 °C", "RPBE": "none", "agreement": "The functionals disagree on whether there is one.", "rev-vdW-DF2, if every adsorbate crowds every other": "none", "rev-vdW-DF2, if the steps whose tops weren't found have no barrier": "175 to 400 °C", "what the precursor's own deposition leaves of each window if its carbon can also become graphite with no barrier": {"rev-vdW-DF2": "175 to 250 °C", "r²SCAN+rVV10": "200 to 275 °C", "optB88-vdW": "200 to 250 °C"}, "caveat": "Within rev-vdW-DF2's window, a long dose of the precursor by itself favours solid C. It might go on decomposing on that solid, which the model can't show, so a real window may end far lower.", "solids_within_a_cycle": "At 300 °C rev-vdW-DF2 favours solid C after Rh(EtCp)(cod), by 0.83 eV an atom; and RhO2 after O3, by 0.99 eV an atom. The model keeps such atoms on top, for another dose to remove, so a real film may be less pure, or that solid."}}